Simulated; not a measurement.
{"material": "amorphous Si₈₇Ge₁₃ oxide", "nominal_atomic_percent": {"Ge": 4.33, "O": 66.67, "Si": 29.0}, "how_its_cells_were_made": "The learned potential PET-MAD-S 1.6 cooled 6 melts of about 100 atoms (starting temperature 4000 to 4500 K) at 89 to 99 K/ps, with its pressure corrected to DFT's, to 45% of their starting temperature, and then to 300 K in a few ps. VASP, in r²SCAN+rVV10 without spin, then relaxed each glass's atoms and volume at 0 K. Springs kept the hot anions from pairing. So fast a quench leaves more disorder than a real glass has, and the composition may really crystallise or unmix.", "cell": "Number 3 of 6. One cell's values scatter about the glass's.", "atoms_in_the_cell": {"Ge": 4, "O": 66, "Si": 29}, "structure": {"method": "A learned potential's quench, last relaxed in r²SCAN+rVV10 by our DFT code.", "cubic_cell_side_angstrom": 11.424, "positions_angstrom": {"Ge": [[6.18, 10.07, 10.8], [0.89, 5.3, 6.31], [3.43, 7.26, 2.31], [2.58, 7.11, 10.69]], "O": [[9.29, 7.18, 3.36], [1.78, 3.75, 2.98], [7.62, 10.46, 4.4], [5.34, 3.87, 9.7], [0.84, 6.69, 10.74], [8.87, 9.67, 2.26], [2.19, 6.04, 1.92], [6.01, 1.86, 8.15], [5.07, 6.65, 1.83], [1.16, 8.66, 5.4], [0.1, 3.93, 6.92], [9.76, 5.62, 11.26], [4.86, 4.75, 5.51], [7.37, 6.2, 10.21], [8.38, 0.78, 7.97], [1.04, 1.53, 10.85], [8.11, 7.72, 8.24], [2.98, 3.28, 10.77], [7.98, 3.0, 9.35], [10.5, 2.21, 8.67], [0.5, 1.6, 3.72], [8.35, 7.51, 0.94], [1.66, 2.67, 8.58], [5.61, 2.28, 4.76], [2.84, 7.89, 9.13], [5.48, 7.45, 8.63], [6.75, 4.47, 7.61], [6.95, 8.21, 3.24], [4.0, 9.36, 7.38], [4.93, 0.21, 3.19], [7.07, 8.72, 10.32], [4.51, 10.06, 10.33], [2.34, 4.98, 5.52], [11.16, 5.34, 2.78], [3.6, 5.72, 10.35], [5.76, 4.33, 3.08], [5.48, 9.27, 5.27], [6.23, 10.73, 7.42], [0.0, 0.2, 1.47], [8.83, 5.85, 6.57], [3.76, 6.8, 6.78], [6.13, 10.03, 1.14], [7.3, 0.54, 2.22], [4.87, 4.25, 0.77], [2.75, 8.8, 3.08], [10.12, 8.24, 6.64], [4.35, 0.14, 5.77], [8.9, 3.19, 6.9], [7.31, 5.2, 1.18], [0.59, 4.4, 0.6], [7.39, 4.23, 5.07], [4.83, 0.68, 0.6], [0.29, 7.95, 3.06], [7.73, 8.1, 5.7], [3.1, 1.84, 4.25], [0.83, 6.75, 7.3], [3.16, 8.01, 0.62], [2.25, 1.5, 1.79], [3.38, 0.93, 9.76], [3.73, 6.7, 4.07], [2.39, 10.89, 0.29], [11.23, 6.41, 5.12], [0.67, 10.46, 3.69], [9.69, 0.38, 3.45], [6.85, 0.02, 9.94], [11.38, 4.56, 9.47]], "Si": [[4.99, 10.25, 6.47], [1.36, 0.64, 0.74], [4.01, 7.85, 8.01], [5.87, 3.89, 4.6], [3.73, 5.9, 5.43], [10.8, 6.71, 3.49], [6.93, 7.48, 9.31], [8.34, 8.14, 2.4], [5.76, 5.19, 1.73], [5.77, 0.07, 1.81], [1.13, 4.87, 2.05], [8.68, 7.45, 6.79], [1.93, 2.18, 3.21], [6.92, 9.01, 4.65], [2.28, 2.1, 9.95], [0.14, 7.74, 6.2], [1.32, 8.99, 3.77], [8.23, 6.09, 0.17], [7.98, 4.46, 6.54], [11.34, 5.36, 10.88], [3.77, 11.34, 10.98], [4.52, 1.11, 4.49], [6.83, 0.46, 8.37], [8.96, 2.27, 8.24], [6.47, 3.32, 8.74], [11.25, 0.27, 3.1], [4.2, 4.3, 10.75], [0.2, 3.34, 8.45], [8.35, 11.01, 3.05]]}}, "density": {"method": "The volume that VASP's r²SCAN+rVV10 gave after the learned potential's quench.", "known_error": "It was 4% from the measured density (root mean square) in 45 oxide glasses and dense films.", "g_per_cm3": 2.41}, "thermal_conductivity": {"method": "Calculated by the harmonic theory of Allen and Feldman, in r²SCAN+rVV10 without spin, by our plane-wave PAW DFT code. That relaxed the cell's atoms again at its volume, to 0.003 eV/Å, and found its force constants by perturbation theory, at 500 eV and Γ. They were interpolated to 4×4×4 wavevectors, with the long-ranged forces of the Born charges. A mode's diffusivity sums its couplings to the others by the heat flux, and we gave that sum's delta function a Gaussian's standard deviation of 1.5 meV, which is four spacings of the lower half of the modes. The modes have Bose–Einstein statistics, and the structure is frozen at every temperature. Anharmonicity, the long free paths of sound waves, any electrons' heat and a film's interfaces are left out.", "known_error": "It usually reads low, and it failed its check on films. For about 55 bulk oxide glasses at room temperature, it gave a median 0.8 of the measured value, and 0.65 to 1.1 for eight in ten. About a quarter of those were measured as diffusivities, which we multiplied by our own heat capacities. For 19 oxide and nitride films the median was 0.8 too, but that range was 0.5 to 1.6, and it predicted the changes between one laboratory's films no better than assuming none. In–Zn and In–Ga–Zn oxides read 0.45 to 0.75, and no oxide of Hf or Zr could be checked. Other temperatures are nearly unchecked, and the cold values can be much lower still, as Si₃N₄'s was at 100 K.", "at_300_k_w_per_m_k": 0.801, "along_x_y_and_z_at_300_k_w_per_m_k": [0.821, 0.767, 0.815], "by_temperature_w_per_m_k": {"100 K": 0.427, "150 K": 0.574, "200 K": 0.674, "250 K": 0.746, "300 K": 0.801, "400 K": 0.877, "500 K": 0.926, "600 K": 0.959}}, "dielectric_response": {"method": "Perturbation theory in r²SCAN+rVV10 by our DFT code, on a shifted 2×2×2 mesh, with the ions' part from the harmonic modes at Γ. One soft mode can dominate that part in a cell.", "known_error": "These weren't themselves checked against measurements. In 356 oxide cells both constants were a median 2% above those of a method in VASP, whose static constant erred by about 25% against measured oxides. That one was 1.6 to 1.8 times too high for five of nine films with much La or Zr, and only 0.4 to 0.6 of the four highest measured constants, those of Nb₂O₅, SrTa₂O₆, LaLuO₃ and a bismuth borate.", "electronic_dielectric_constant": 2.2, "static_dielectric_constant": 3.98, "mean_born_charges_e": {"Ge": 3.19, "O": -1.59, "Si": 3.18}}, "run_times": ["r²SCAN+rVV10 relaxation, perturbation theory with a field and Allen–Feldman sums in our DFT code (99 atoms): 454 s on 16 vCPUs (AMD EPYC)."]}